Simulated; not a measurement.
{"formula": "IrAuIn4", "space_group": "P4/mmm", "property": "Mössbauer parameters", "of": {"nucleus": "193Ir"}, "method": {"name": "r²SCAN", "program": "our DFT code", "known_error": "In our tests its isomer shifts missed 7 measured ones by 0.12 mm/s on average, of a range of 2.5, but none was in an alloy."}, "notes": ["The parameters are for atoms at rest. They are calculated with harder PAW data than usual. Velocities are for the γ ray of 73 keV. The splitting has the sign of eQVzz, for the ground level's tabulated quadrupole moment Q of +751 mb (Stone, IAEA, INDC(NDS)-0833, 2021).", "The isomer shift is against Ir metal, from the density at the nucleus by a straight line that is fitted to the measured shifts of 7 sites. So few sites make the known error itself unsure, and five of them are complex ions, which we calculated in salts of our own choice. We have compared this nucleus's splitting with measurement in only one oxide, where they agreed.", "Spin–orbit coupling is left out, which can move the gradients at and beside Ir, Au and In. In our tests it moved some heavy elements' by next to nothing, and Bi's in Bi₂Se₃ by over half.", "In our repeats, our DFT code's and VASP's largest splittings of this nucleus differed by over a quarter in 8 of 34 crystals."], "caution": "Some of these results are doubtful; see the notes after them.", "values": {"sites": {"Ir": {"isomer_shift_mm_per_s": -0.05}}}, "structure": {"cell": {"a": 4.53, "c": 6.546}, "sites": [["Ir", "1a", 0, 0, 0], ["Au", "1d", 0.5, 0.5, 0.5], ["In", "4i", 0, 0.5, 0.2378]], "relaxed_in": "r²SCAN", "starting_structure": "a calculated one from the Alexandria database"}, "ground_state": {"method": "r²SCAN", "program": "our DFT code", "energy_above_hull_meV_per_atom": 0, "magnetic_order": "none"}, "notes_on_the_results": {"notes": ["At Ir, a coarser mesh of k-points changes the quadrupole splitting by 0.04 mm/s.", "So its gradient, in 10²¹ V/m², isn't given as a value: Vzz = −0.42 along c and η = 0.", "By Löwdin's projections, Ir's d orbitals hold 8.30 electrons, and dxy + dx²−y² − (dxz + dyz)/2 − dz² is +0.02, with z along the axis of Vzz. These counts move charge from anions to cations, so they compare only between sites with like neighbours, and to about 0.03 electron. A positive imbalance makes Vzz more positive, but uneven p orbitals, which aren't counted, often outweigh it."]}, "run_times": {"this_property": ["Our DFT code, r²SCAN single point with electric field gradients (6 atoms, 2,916 k-points, 800 eV cutoff): 35 s on 16 vCPUs (AMD EPYC).", "Our DFT code, r²SCAN single point with electric field gradients (6 atoms, 1,372 k-points, 800 eV cutoff): 58 s on 4 vCPUs (AMD EPYC).", "Our DFT code, r²SCAN single point (6 atoms, 640 k-points): 14 s on 4 vCPUs (AMD EPYC).", "Together these used 14 vCPU-minutes."]}}